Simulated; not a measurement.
{"formula": "Y2ScPt2", "space_group": "P4/mbm", "property": "plasma frequency and Fermi velocity", "method": {"name": "r²SCAN", "program": "The DFT code and BoltzTraP2 26.3.1", "known_error": "In our tests on 28 metals, its plasma frequencies missed the measured ones by 13% in the median and were mostly too high, most of all in the magnets Fe and FeSn, at 1.7 and 2.6 times the measured."}, "notes": ["BoltzTraP2 interpolated the bands from 612 irreducible k-points. The sums over the Fermi surface are at 300 K, without spin–orbit coupling. The plasma frequency is Drude's, unscreened. All electrons are taken to have one mean free path λ, which isn't calculated. Correlations that make electrons heavier are left out."], "values": {"plasma_frequency_eV": 2.53, "rms_fermi_velocity_1e5_m_per_s": 3.23, "resistivity_times_mean_free_path_1e-16_ohm_m2": 26.9, "lowest_plasma_frequency_eV": 2.28, "highest_plasma_frequency_eV": 2.97, "resistivity_times_mean_free_path_along_best_axis_1e-16_ohm_m2": 18.1, "resistivity_times_mean_free_path_along_worst_axis_1e-16_ohm_m2": 35.6}, "structure": {"cell": {"a": 7.402, "c": 4.106}, "sites": [["Y", "4g", 0.1654, 0.6654, 0], ["Sc", "2b", 0, 0, 0.5], ["Pt", "4h", 0.3595, 0.8595, 0.5]], "relaxed_in": "r²SCAN", "starting_structure": "a calculated one from the Alexandria database"}, "ground_state": {"method": "r²SCAN", "program": "dft", "energy_above_hull_meV_per_atom": 56, "magnetic_order": "none"}, "notes_on_the_results": {"notes": ["The plasma frequency is 2.28 eV in the ab plane and 2.97 along c, with a root mean square of 2.53. On their own k-mesh, these sums have 0.53 states per eV and atom at the Fermi level.", "The resistivity times λ is 35.6 × 10⁻¹⁶ Ω m² in the ab plane and 18.1 along c, with a harmonic mean of 26.9."]}, "run_times": {"this_property": ["r²SCAN single point with band energies (10 atoms, 192 k-points, bands at 48 k-points): 19 s on 4 vCPUs (AMD EPYC).", "r²SCAN single point with band energies, 6 runs (10 atoms, 192 k-points): from 11 s (bands at 105 k-points) to 18 s (bands at 320 k-points) on 16 vCPUs (AMD EPYC), summing to 81 s.", "BoltzTraP2, band interpolation and Boltzmann transport, 4 runs (10 atoms, 8 bands): from 2 s (240 irreducible k-points) to 5 s (612 irreducible k-points) on 4 vCPUs (AMD EPYC), summing to 13 s.", "Together these used 24 vCPU-minutes."]}}